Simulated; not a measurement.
{"formula": "Co3Ga", "space_group": "I4/mmm", "property": "magnetocrystalline anisotropy and orbital moments", "method": {"name": "r²SCAN with spin–orbit coupling, in the projected form, by second variation, summed by tetrahedra", "program": "dft", "known_error": "On 20 ferromagnetic metals in our tests, given their measured structures and orders, it had the measured easy direction for 16 and the anisotropy constant within a factor of two for 10, but another order can reverse its sign. r²SCAN has no unique form for spins that can tilt. On 60 random magnets with small cells, in the DFT code but with smearing, older PAW data and coarser k-meshes, the spin–orbit part in its multicollinear form, which we trust less, differed from the projected form's by a median of 21%, and had the other sign for 6. In the projected form, second variation came within 10% of self-consistent runs for 56 of the 58 of those that had both."}, "notes": ["The anisotropy is for 0 K, and includes the dipolar energy. We haven't tested the orbital moments against measurements.", "An element's sites are numbered as they come in the structure.", "The remaining notes are on the crystal's structure and ground state.", "r²SCAN puts the magnetic metals Cr, Fe and Co too low in energy beside many of their compounds, so one that has been made can seem unstable, most of all where that element is among its competing phases.", "r²SCAN can give a metal moments that are too large, or that the real one lacks, and can choose the wrong order."], "structure": {"cell": {"a": 3.628, "c": 7.035}, "sites": [["Co", "2a", 0, 0, 0], ["Co", "4d", 0, 0.5, 0.25], ["Ga", "2b", 0, 0, 0.5]], "relaxed_in": "r²SCAN", "starting_structure": "a calculated one from the Alexandria database"}, "values": {"anisotropy_constant_MJ_per_m3": -0.17, "anisotropy_energy_meV_per_magnetic_atom": -0.016, "easy_plane_at_right_angles_to": "c", "direction_is_clear_of_the_k_point_error": true, "field_that_turns_it_out_of_the_plane_T": 0.34, "spin_magnetisation_T": 1.26, "orbital_moments_μB": {"spins along c": {"Co1": 0.071, "Co2": 0.065}, "spins along a": {"Co1": 0.073, "Co2": 0.068}}}, "ground_state": {"method": "r²SCAN", "program": "dft", "energy_above_hull_meV_per_atom": 49, "magnetic_order": "ferromagnetic"}, "notes_on_the_results": {"notes": ["Spin–orbit coupling is added to the collinear state by second variation. In r²SCAN the spin moments within atomic spheres are Co1 1.80, Co2 1.72, Ga −0.03 μB.", "The spins lie in the plane at right angles to c. Along c they cost 0.0164 meV per magnetic atom more, so K = −0.170 MJ/m³, to within about 0.028 from the k-points and how they are summed.", "In meV per magnetic atom, the energy along a less that along c is made of −0.0176 from spin–orbit coupling in second variation with smearing, +0.0020 from removing the smearing and −0.0007 from the dipolar fields between the atoms (without a sample's shape). Half the change in each element's spin–orbit energy is Co −0.0078, Ga −0.0089. That splits what two elements cause together equally between them, and would add up to the first part if second order were exact.", "Orbital moments are means over a site's atoms, projected on orthogonalised (Löwdin) atomic orbitals, in second variation, and positive where parallel to the atom's spin.", "As a magnet it has no easy axis, and so no magnetic hardness.", "The dipolar part is summed over the spin density of the run without spin–orbit coupling. It leaves out each atom's field on itself, taking an atom to be all the points that lie nearest to it. With touching spheres as the atoms, it would be −0.0008 meV per magnetic atom, in place of −0.0007.", "In its projected form, r²SCAN sees the spin density only along the direction that is being tested, so a tilt of the spins away from that direction has no exchange field.", "The finest k-mesh has 6,912 points. The directions' energies are summed on it by tetrahedra, which have no smearing but converge more slowly with the k-mesh. The density, the spin and orbital moments and the elements' shares have a Gaussian smearing of 0.1 eV. The PAW data and the cutoff, of 561 eV, are the defaults of the DFT code.", "The remaining notes are on the crystal's structure and ground state.", "Another structure of this formula, one built by analogy with a form of Fe₃Ga, in space group Fm-3m, lies 38 meV per atom below the crystal."]}, "run_times": {"this_property": ["r²SCAN single point (4 atoms, 864 k-points, spin-polarised): 10 s on 4 vCPUs (Intel Xeon).", "NumPy and SciPy, dipolar sum over the spin density: 1 s on 4 vCPUs (Intel Xeon).", "r²SCAN single point with force-theorem magnetic anisotropy, continued from the converged state (4 atoms, 864 k-points, 6,912-point k-mesh for the non-self-consistent bands, spin-polarised): 80 s on 4 vCPUs (Intel Xeon).", "Together these used 6.1 vCPU-minutes."]}}